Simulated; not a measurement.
{"formula": "Pd6Pt2Ge", "space_group": "P-1", "property": "Bader charges", "method": {"name": "r²SCAN, with Bader's analysis of the density", "program": "our DFT code", "known_error": "In our tests on over 100 crystals, our DFT code's and VASP's mean charges of an element differed by 0.01 e in the median, and by about 0.3 e at most, in perchlorates, where our DFT code's match a calculation with all the electrons."}, "notes": ["A Bader charge is not an oxidation state: in a salt it's usually smaller, and in an alloy it also counts how the atoms share the space.", "Our own script averages the atoms' charges, and gives any maximum of the density on a bond between two like atoms of a non-metal or metalloid to those atoms.", "Electrons between the atoms, as in an electride, count as an atom's unless the density has a maximum there.", "The values leave out spin–orbit coupling."], "values": {"mean_charges_e": {"Pd": -0.02, "Pt": -0.26, "Ge": 0.64}, "mean_basin_volumes_Å3": {"Pd": 14.8, "Pt": 16.6, "Ge": 12.7}}, "structure": {"cell": {"a": 4.732, "b": 4.81, "c": 6.348, "alpha": 81.19, "beta": 73.09, "gamma": 77.77}, "sites": [["Pd", "2i", 0.1083, 0.2208, 0.5534], ["Pd", "2i", 0.329, 0.6679, 0.6704], ["Pd", "2i", 0.4589, 0.896, 0.2166], ["Pt", "2i", 0.2182, 0.4635, 0.1105], ["Ge", "1a", 0, 0, 0]], "relaxed_in": "r²SCAN", "starting_structure": "a calculated one from the Alexandria database"}, "ground_state": {"method": "r²SCAN", "program": "our DFT code", "energy_above_hull_meV_per_atom": 69, "magnetic_order": "none"}, "run_times": {"this_property": ["Our DFT code, r²SCAN single point with Bader charges (9 atoms, 720 k-points): 34 s on 16 vCPUs (Intel Xeon)."]}}